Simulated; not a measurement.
{"formula": "BaLaGaO4", "space_group": "P2_12_12_1", "property": "Seebeck coefficient against doping and temperature", "of": {"carriers": "holes"}, "method": {"name": "Boltzmann equation at a constant relaxation time, on HSE06's bands with spin–orbit coupling, as our own script fitted them to its levels and r²SCAN's", "program": "The DFT code and BoltzTraP2 26.3.1", "known_error": "In our only tests with gaps over 1 eV in r²SCAN, on three oxides and TiCoSb, whose gaps reach 2.2 eV, it fell short of all 14 measured coefficients, typically by a third."}, "notes": ["BoltzTraP2 interpolated the bands from 123 k-points that symmetry leaves distinct, and misses further points near the edges by about 2 meV.", "Each mass is that of one parabolic band with as many holes and the same conductivity or Seebeck coefficient.", "The values without an axis are for grains of all orientations side by side.", "While one sign of carrier conducts, the coefficient depends on how the relaxation time changes with energy, and not on its length. The second set of values has scattering in proportion to the density of states, which in doped crystals missed measurements by more, nearly always falling short, and sometimes had the wrong sign.", "Doping only moves the Fermi level in the static crystal's bands, which is crude at 10²¹ per cm³. Phonon drag and polarons are left out, and whether the crystal can be so doped or so heated isn't calculated.", "The remaining notes are on the crystal's structure and ground state.", "The gap in r²SCAN is typically 20 to 30% too narrow, by our tests."], "caution": "Some of these results are doubtful; see the notes after them.", "values": {"net_doping_per_cm3": [1e+18, 1e+19, 1e+20, 1e+21], "seebeck_coefficient_microvolt_per_K": {"300 K": [641, 444, 259, 119], "600 K": [762, 564, 367, 183], "900 K": [815, 617, 419, 226]}, "seebeck_coefficient_with_scattering_by_density_of_states_microvolt_per_K": {"300 K": [534, 338, 152, 33], "600 K": [662, 464, 269, 97], "900 K": [733, 535, 338, 150]}, "seebeck_coefficient_by_axis_microvolt_per_K": {"a": {"300 K": [646, 449, 262, 121], "600 K": [792, 594, 399, 222], "900 K": [864, 666, 468, 278]}, "b": {"300 K": [696, 499, 311, 143], "600 K": [781, 583, 385, 189], "900 K": [813, 615, 417, 218]}, "c": {"300 K": [596, 398, 209, 69], "600 K": [709, 511, 315, 135], "900 K": [772, 574, 376, 186]}}, "conductivity_over_relaxation_time_1e18_per_ohm_m_s": {"300 K": [0.01, 0.099, 0.94, 7.1], "600 K": [0.0061, 0.061, 0.6, 5.2], "900 K": [0.0042, 0.042, 0.41, 3.8]}, "conductivity_over_relaxation_time_by_axis_1e18_per_ohm_m_s": {"a": {"300 K": [0.0052, 0.051, 0.49, 3.7], "600 K": [0.0035, 0.035, 0.35, 3.2], "900 K": [0.0029, 0.029, 0.29, 2.8]}, "b": {"300 K": [0.011, 0.11, 1.1, 12], "600 K": [0.0093, 0.093, 0.92, 8.6], "900 K": [0.0066, 0.066, 0.66, 6.1]}, "c": {"300 K": [0.014, 0.14, 1.2, 5.8], "600 K": [0.0055, 0.055, 0.53, 3.7], "900 K": [0.003, 0.03, 0.29, 2.4]}}, "fermi_level_below_the_valence_band_top_eV": {"300 K": [-0.12, -0.06, 0.0, 0.09], "600 K": [-0.33, -0.21, -0.09, 0.04], "900 K": [-0.56, -0.39, -0.21, -0.02]}, "conductivity_mass_in_electron_masses": {"300 K": [2.8, 2.8, 3.0, 4.0], "600 K": [4.6, 4.6, 4.7, 5.5], "900 K": [6.7, 6.7, 6.8, 7.5]}, "seebeck_mass_in_electron_masses": {"300 K": [3.1, 3.2, 3.4, 4.5], "600 K": [4.0, 4.0, 4.0, 4.1], "900 K": [4.0, 4.0, 4.0, 4.0]}, "highest_power_factor_over_relaxation_time_1e10_W_per_m_K2_s": {"300 K": 10, "600 K": 17, "900 K": 19}, "doping_at_that_power_factor_per_cm3": {"300 K": 8e+20, "600 K": 1e+21, "900 K": 1e+21}, "seebeck_coefficient_at_that_power_factor_microvolt_per_K": {"300 K": 132, "600 K": 183, "900 K": 226}, "gap_of_these_bands_eV": 5.63}, "structure": {"cell": {"a": 5.913, "b": 7.264, "c": 10.011}, "sites": [["Ba", "4a", 0.0096, 0.0812, 0.4206], ["La", "4a", 0.0146, 0.2469, 0.7997], ["Ga", "4a", 0.0143, 0.5317, 0.4158], ["O", "4a", 0.0016, 0.4007, 0.5746], ["O", "4a", 0.1474, 0.7516, 0.4633], ["O", "4a", 0.2416, 0.4421, 0.3044], ["O", "4a", 0.2456, 0.9879, 0.1808]], "relaxed_in": "r²SCAN", "starting_structure": "a measured one from the Crystallography Open Database"}, "ground_state": {"method": "r²SCAN", "program": "dft", "energy_above_hull_meV_per_atom": 0, "magnetic_order": "none"}, "notes_on_the_results": {"notes": ["The bands are r²SCAN's, corrected by a fit to HSE06's own levels at 48 k-points. Near the edges the fit misses a point that is left out of it by about 18 meV, on average.", "The bands have a gap of 5.63 eV, against a gap of 4.71 eV in r²SCAN with spin–orbit coupling. HSE06 places f bands only roughly, so these results would be unreliable if the narrow f bands of La lay near a band edge, which this calculation doesn't tell.", "Within 0.3 eV of their top, the valence bands have maxima at Γ (one valley), at the zone-boundary point k = (0.5, 0, 0.5) (one valley, shared by 3 bands of one spin, 0.08 eV lower), at Γ (one valley, 0.09 eV lower), at Γ (one valley, 0.16 eV lower) and further off at other points. Here k is in the reciprocal axes of the conventional cell. Near the conduction band's bottom the fit misses one of HSE06's own levels by 42 meV. Valleys with a barrier of under 15 meV between them count as one. Where the coupling parts the spins, a valley that is named for a point may lie beside it.", "The highest power factor is sought among the dopings of 10¹⁷ to 10²¹ per cm³ that give the coefficient the carriers' own sign, and leave the Fermi level within 0.5 eV of the gap. At 600 and 900 K it is still rising at one of those limits."]}, "run_times": {"this_property": ["r²SCAN+SOC single point with band energies, 7 runs (28 atoms, 24 k-points): from 28 s (bands at 4 k-points) to 89 s (bands at 29 k-points) on 16 vCPUs, summing to 7.1 min.", "Gaussian-process model of a hybrid's correction to the bands, 4 runs: 2 s each on 4 vCPUs (AMD EPYC), summing to 8 s.", "HSE06+SOC single point with band energies, 7 runs (28 atoms, 12 k-points, bands at 6 k-points, light settings): 2.8 to 3.7 min each on 32 vCPUs (AMD EPYC), summing to 23 min.", "BoltzTraP2, band interpolation and Boltzmann transport (28 atoms, 78 bands, 123 irreducible k-points): 21 s on 4 vCPUs (AMD EPYC).", "BoltzTraP2, band interpolation and search for valleys (28 atoms, 78 bands, 123 irreducible k-points): 9 s on 4 vCPUs (AMD EPYC).", "Together these used 14 vCPU-hours."]}}